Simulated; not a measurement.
{"formula": "NdGaO3", "space_group": "Pnma", "property": "the optical frequencies, with the atoms that move in each", "method": {"name": "lattice dynamics at Γ, starting from the crystal as relaxed in r²SCAN+D4", "program": "our DFT code", "run_in": "r²SCAN+D4", "as_run": ["Our DFT code calculated the vibrations at Γ from displacements in r²SCAN+D4, for the relaxed crystal."], "in_general": "The harmonic frequencies at the zone centre of the primitive cell are calculated in the ground state's own method and magnetic order, for a metal or an insulator. They leave out the longitudinal shift, anharmonicity and the rest of the zone, so they can't show that a crystal is stable. Against 15 or more crystals' measurements, r²SCAN's and HSE06's highest frequency was typically 2 or 3% off, more if soft. Our DFT code gives the force constants, or VASP the forces on displaced atoms, from which our own scripts take them. The scripts impose the crystal's symmetry and the acoustic sum rule, and find the modes.", "caveats": ["Our PAW files hold the 4f electrons of Nd in the core, as those of a trivalent ion, so its 4f moments and levels are left out unless a method treats that shell by name."]}, "notes": ["Our DFT code calculated the vibrations at Γ from displacements in r²SCAN+D4, for the relaxed crystal."], "values": {"lowest_optical_vibration_at_Γ_in_cm⁻¹": 95, "highest_vibration_at_Γ_without_the_longitudinal_shift_in_cm⁻¹": 704}, "structure": {"cell": {"a": 5.499, "b": 7.702, "c": 5.423}, "sites": [["Nd", "4c", 0.0437, 0.25, 0.4895], ["Ga", "4a", 0, 0, 0], ["O", "4c", 0.4828, 0.25, 0.58], ["O", "8d", 0.2122, 0.5429, 0.713]], "relaxed_in": "r²SCAN+D4", "starting_structure": "a measured one from the Crystallography Open Database"}, "notes_on_the_results": {"notes": ["Optical vibrations at Γ in cm⁻¹, each with the element that has the largest share of its kinetic energy: 95 (89% Nd), 98 (92% Nd), 113 (98% Nd), 120 (78% Nd), 122 (77% Nd), 149 (99% Nd), 151 (89% Nd), 158 (100% Nd), 168 (79% Ga), 171 (76% Ga), 174 (92% Nd), 180 (42% Nd), 181 (44% Ga), 182 (41% Ga), 197 (96% Ga), 203 (100% O), 232 (84% O), 234 (100% O), 244 (73% Ga), 258 (71% Ga), 272 (56% O), 275 (61% Ga), 284 (63% O), 288 (68% O), 296 (72% Ga), 298 (59% Ga), 300 (100% O), 301 (65% Ga), 308 (73% Ga), 322 (66% O), 340 (99% O), 347 (97% O), 352 (84% O), 357 (76% O), 360 (95% O), 366 (90% O), 375 (98% O), 385 (88% O), 408 (100% O), 409 (100% O), 414 (100% O), 438 (90% O), 457 (99% O), 463 (96% O), 467 (100% O), 479 (100% O), 528 (100% O), 537 (88% O), 554 (96% O), 560 (97% O), 573 (97% O), 583 (97% O), 587 (98% O), 606 (98% O), 629 (98% O), 677 (100% O), 704 (100% O). In a polar crystal these are the transverse frequencies.", "Each element's frequency in cm⁻¹, if one of its atoms moved in every primitive cell, all in step, with the other atoms held, as a root mean square over sites and directions: Nd 154, Ga 259 and O 439. The root mean square of all the frequencies at Γ, with the three acoustic ones as zero, is 366 cm⁻¹."]}, "run_times": {"this_calculation": ["Our DFT code, r²SCAN+D4 finite-difference Γ-point phonons with their ground state (20 atoms, 36 k-points): 69 s on 16 vCPUs (AMD EPYC)."]}}